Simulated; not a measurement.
{"formula": "Ti6GaAl", "space_group": "P-6m2", "property": "optical response and colour of a metal", "method": {"name": "r²SCAN", "program": "dft", "known_error": "In our tests on 21 metals, its reflectance near 633 nm missed the measured one by 4 percentage points in the median, but by 19 to 28 in copper, TiN and AuAl₂, and in an earlier test by 38 in VN."}, "notes": ["The spectrum is that of independent particles, without local fields or spin–orbit coupling. The free electrons' damping isn't calculated, but taken as 0.1 eV. The transitions between bands are smeared by 0.1 eV, and their lifetimes, which would smooth peaks and dips, are left out.", "A reflectance is a flat surface's at normal incidence, and the colour is that of its mirror reflection in daylight. They and ε are means over polarisations. The film is free-standing and has that mean ε, and the sunlight is AM1.5G. The sphere is far smaller than the wavelength, and a value for a range is a mean over photon energy. The dip is the lowest clear local minimum from 390 to 750 nm, and its place is only rough.", "These are the figures of the magnetic order that is given, and can change much with that order. The plasma energy and colour can be far off if the moments are false.", "The lowest plasmon is taken as the first energy at which ε₁ rises through zero with an ε₂ under 2, or under 5 if that zero is sharp. The strongest peak of energy loss can lie far higher. Over 8 eV ε₁ often grazes zero, so the plasmon can be many eV wide, and another zero could have counted. Its energy hasn't been tested against measurement."], "caution": "The crystal's structure or ground state is in some doubt; see the notes after the results.", "values": {"unscreened_plasma_energy_of_free_electrons_eV": 1.6, "least_unscreened_plasma_energy_over_polarisations_eV": 1.41, "polarisation_of_plasmon_and_onset": "along c", "lowest_plasmon_eV": 16.22, "interband_onset_eV": null, "reflectance_percent": {"450 nm": 56, "550 nm": 57, "633 nm": 54, "650 nm": 53}, "permittivity_at_633_nm": {"ε1": 5.1, "ε2": 24}, "dip_in_reflectance": {"wavelength_nm": 410, "reflectance_percent": 52}, "interband_ε2": {"0.5 eV": 90, "0.75 eV": 61, "1 eV": 46, "1.25 eV": 32, "1.5 eV": 25, "2 eV": 26, "3 eV": 16, "5 eV": 7.0}, "colour_CIELAB": {"L*": 80, "a*": 1, "b*": 2, "C*": 2}, "sunlight_absorbed_by_an_opaque_piece_percent": 41, "daylight_through_a_10_nm_film_percent": 20, "width_of_hyperbolic_range_eV": 0.0, "absorption_of_a_small_sphere_in_water_um2_per_um3": {"400 to 700 nm": 13, "700 to 1350 nm": 5.0}, "mean_interband_ε2_from_800_to_2500_nm": 48}, "structure": {"cell": {"a": 5.717, "c": 4.636}, "sites": [["Ti", "3j", 0.4966, 0.5034, 0], ["Ti", "3k", 0.8372, 0.1628, 0.5], ["Ga", "1a", 0, 0, 0], ["Al", "1d", "1/3", "2/3", 0.5]], "relaxed_in": "r²SCAN", "starting_structure": "a calculated one from the Open Quantum Materials Database"}, "ground_state": {"method": "r²SCAN", "program": "dft", "energy_above_hull_meV_per_atom": 0, "magnetic_order": "ferrimagnetic", "kind_of_order_is_decided_in_this_method": false}, "notes_on_the_results": {"notes": ["The free electrons' plasma energy is 1.60 eV (1.4 across c and 1.9 along c). The plasmon is given for light polarised along c, where the crystal conducts best. That polarisation's ε₁ first rises through zero at 1.63 eV, but with an ε₂ of 20 that is too damped to count as a plasmon. The lowest zero that is sharp, or has little loss, is the plasmon at 16.22 eV.", "Up to 8 eV, the mean ε₂ of the transitions between bands has a local peak of 7.7 at 6.3 eV. For light polarised along c, the ε₂ of the transitions between bands is already over 1 at 0.3 eV, the lowest energy that is looked at, so no onset is given. A clear window, in which it stays under 1 just above the plasmon, is looked for only where the plasmon lies under 5 eV.", "At 633 nm, depending on the polarisation, it reflects 55% across c and 53% along c, a contrast of 2 points.", "The absorption of a small sphere of it in water has no strong, clear peak between 0.5 and 5 eV, but rises to 70 μm² per μm³ by 5 eV. The sphere's plasmon needs ε₁ near −3.5 and a small ε₂.", "From 0.40 eV to 1.02 eV, ε₁ is negative for one polarisation and positive for another, and that is the widest of several such stretches. But to count as hyperbolic it has to be larger in size than ε₂ in both, and no such range is 0.05 eV wide. Within that stretch it comes nearest at 0.80 eV, where ε is 6.6 + 57i across c and −8.3 + 57i along c.", "The remaining notes are on the crystal's structure and ground state.", "DFT often gives a metal weak moments that the real one lacks, so this one's may not be real."]}, "run_times": {"this_property": ["r²SCAN single point with independent-particle optics (8 atoms, 891 k-points, 115 bands, k·p interpolation between the k-points, spin-polarised): 2.9 min on 4 vCPUs (AMD EPYC)."]}}